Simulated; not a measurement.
{"formula": "HgGa2Se2", "space_group": "R-3m", "property": "lattice thermal conductivity", "of": {"temperature_K": 300}, "method": {"name": "the phonons' Boltzmann equation by relaxation times, with three-phonon and isotope scattering, and wave-like tunnelling between branches, on forces from r²SCAN+rVV10", "program": "The DFT code and phono3py 4.13, with our own scripts for the force constants", "known_error": "In our tests near 300 K, some in PBEsol, crystals that were too anharmonic for this method or had imaginary modes came out at 0.3 to 4 times the measured value."}, "notes": ["The crystal is taken as perfectly ordered, and any mixing of its elements on one kind of site, as in a solid solution, would usually lower the conductivity, and greatly if their masses differ widely.", "Wavevectors q are in the reciprocal axes of the conventional cell.", "The values leave out spin–orbit coupling.", "The remaining notes are on the crystal's structure and ground state.", "The gap in r²SCAN+rVV10 is typically 20 to 30% too narrow, by our tests."], "caution": "Some of these results are doubtful; see the notes after them.", "values": {"conductivity_W_per_m_K": null}, "structure": {"cell": {"a": 3.74, "c": 32.624}, "sites": [["Hg", "3a", 0, 0, 0], ["Ga", "6c", 0, 0, 0.4628], ["Se", "6c", 0, 0, 0.2396]], "relaxed_in": "r²SCAN+rVV10", "starting_structure": "a calculated one from the Alexandria database"}, "ground_state": {"method": "r²SCAN+rVV10", "program": "dft", "energy_above_hull_meV_per_atom": 49, "magnetic_order": "none"}, "notes_on_the_results": {"notes": ["The conductivity isn't settled, since the fitted force constants give imaginary phonons, among them one of 14i cm⁻¹ at q = (0, 1/2, 1) (in the Brillouin zone of R-3m), moving the atoms mostly perpendicular to c, with 97% of its kinetic energy on Hg, so the crystal may be unstable at 0 K in this method, though the error from the fit or the k-points can be as large in a soft mode.", "With the imaginary modes simply left out, phono3py gives 1.7 W/(m K) at 300 K, as a mean over directions, with principal values from 0.09 to 2.6. That is by relaxation times and tunnelling, and without four-phonon scattering. It may be far off, and counts as no value. In our test in DFT, five real crystals with modes of up to 110i cm⁻¹ came out at 0.3 to 1.9 times their measured conductivities.", "A separate calculation of its harmonic spectrum, by frozen waves, found no imaginary mode at its own wavevectors.", "The remaining notes are on the crystal's structure and ground state.", "The crystal's relaxation began in space group C2/m with 5 atoms in the primitive cell, and ended within 0.03 Å of the higher symmetry of space group R-3m."]}, "run_times": {"this_property": ["Drawing of randomly displaced supercells: 1 s on 4 vCPUs (AMD EPYC).", "r²SCAN+rVV10 single point, 80 runs: from 8 s (30 atoms, 10 k-points) to 19 s (30 atoms, 18 k-points) on 16 vCPUs, summing to 16 min.", "r²SCAN+rVV10 single point, 38 runs: from 13 s to 32 s (both of those: 20 atoms, 18 k-points) on 4 vCPUs (AMD EPYC), summing to 14 min.", "r²SCAN DFPT permittivity and Born charges with their ground state (5 atoms, 189 k-points, 12×12×12 k-mesh for the density and further k-points of its own for the field's response): 64 s on 16 vCPUs (AMD EPYC).", "phono3py, harmonic phonons, after a fit of force constants to given forces (5 atoms, 2,601 q-points): 15 s on 16 vCPUs (AMD EPYC).", "phono3py, phonon Boltzmann transport by relaxation times with three-phonon scattering, after a fit of force constants to given forces (5 atoms, 2,601 q-points): 3.4 min on 16 vCPUs (AMD EPYC).", "Together these used 6.5 vCPU-hours."]}}